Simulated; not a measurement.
{"formula": "KTlGa2Br8", "space_group": "R-3", "property": "electric field gradients and quadrupole couplings", "method": {"name": "r²SCAN+rVV10", "program": "dft", "known_error": "In our tests on 74 crystals, 83 quadrupole couplings of various elements lay typically 10% from the measured ones, and within 25% four times in five, though small ones can be far off."}, "notes": ["The gradients are for atoms at rest. Vzz is the tensor's principal value of largest size. A coupling is the size of eQVzz/h, for the isotope's tabulated quadrupole moment Q (Stone, IAEA, INDC(NDS)-0833, 2021). A site's number counts its element's sites in the structure's order.", "Spin–orbit coupling is left out, which can move the gradients at and beside Tl. In our tests it moved some heavy elements' by next to nothing, and Bi's in Bi₂Se₃ by over half.", "We haven't compared a gradient at Tl with measurement, so the known error doesn't cover it.", "The remaining notes are on the crystal's structure and ground state.", "Without spin–orbit coupling, the gap in r²SCAN+rVV10 of a halide of Tl or Pb is typically about 10% too narrow.", "With spin–orbit coupling a gap in r²SCAN+rVV10 is usually too narrow, so it needn't be nearer the real one than the gap without."], "values": {"sites": {"K": {"Vzz_1e21_V_per_m2": 0.0}, "Tl": {"Vzz_1e21_V_per_m2": -6.25, "asymmetry": 0.0}, "Ga": {"Vzz_1e21_V_per_m2": -1.15, "asymmetry": 0.0, "isotope": "69Ga", "quadrupole_coupling_size_MHz": 4.75, "highest_NQR_line_MHz": 2.37}, "Br1": {"Vzz_1e21_V_per_m2": 37.9, "asymmetry": 0.0, "Vzz_axis": "along c (towards a neighbouring Ga)", "isotope": "79Br", "quadrupole_coupling_size_MHz": 283, "highest_NQR_line_MHz": 141}, "Br2": {"Vzz_1e21_V_per_m2": 35.5, "asymmetry": 0.21, "Vzz_axis": "towards a neighbouring Ga", "isotope": "79Br", "quadrupole_coupling_size_MHz": 265, "highest_NQR_line_MHz": 133}}}, "structure": {"cell": {"a": 6.963, "c": 28.502}, "sites": [["K", "3a", 0, 0, 0], ["Tl", "3b", 0, 0, 0.5], ["Ga", "6c", 0, 0, 0.2409], ["Br", "6c", 0, 0, 0.1595], ["Br", "18f", 0.0106, 0.3977, 0.065]], "relaxed_in": "r²SCAN+rVV10", "starting_structure": "a calculated one from the Alexandria database"}, "ground_state": {"method": "r²SCAN+rVV10", "program": "dft", "energy_above_hull_meV_per_atom": 17, "magnetic_order": "none"}, "notes_on_the_results": {"notes": ["By Löwdin's projections, Br1's p orbital along the axis of Vzz holds 1.55 electrons, and the two across it 1.89 each on average; Br2's p orbital along the axis of Vzz holds 1.57 electrons, and the two across it 1.90 each on average. These counts move charge from anions to cations, so they compare only between sites with like neighbours, and to about 0.03 electron. In our tests such counts followed large changes of a gradient, but not always those of about 10%.", "At K, Vzz is under 0.005 in size, and is counted as zero."]}, "run_times": {"this_property": ["r²SCAN+rVV10 single point with electric field gradients (12 atoms, 108 k-points): 17 s on 16 vCPUs (Intel Xeon).", "r²SCAN+rVV10 single point (12 atoms, 108 k-points): 5 s on 16 vCPUs (AMD EPYC).", "Together these used 5.9 vCPU-minutes."]}}